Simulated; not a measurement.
{"formula": "C13H14N4S", "space_group": "Pc", "property": "band gap", "method": {"name": "HSE06, without phonons or spin–orbit coupling, but for the values that name the coupling", "program": "dft", "known_error": "In our tests on crystals of molecules or rare-gas atoms, HSE06's gap was 2 to 4.6 eV narrower than our G₀W₀'s and 3.8 narrower than one measured band gap, though 0.3 above one edge of absorption."}, "notes": ["Coordinates of k are in the reciprocal axes of the conventional cell."], "values": {"band_gap_eV": 4.15, "gap_type": "direct", "valence_top_at": "zone-boundary point k = (0, 0.5, 0)", "conduction_bottom_at": "zone-boundary point k = (0, 0.5, 0)", "least_direct_gap_eV": 4.15, "band_gap_with_spin_orbit_eV": 4.15}, "structure": {"cell": {"a": 6.831, "b": 9.074, "c": 10.373, "beta": 108.58}, "sites": [["C", "2a", 0, 0.0042, 0], ["C", "2a", 0.0675, 0.2425, 0.4253], ["C", "2a", 0.1461, 0.4785, 0.335], ["C", "2a", 0.2323, 0.3549, 0.0395], ["C", "2a", 0.2987, 0.4408, 0.9508], ["C", "2a", 0.4109, 0.1565, 0.7563], ["C", "2a", 0.5104, 0.4472, 0.9723], ["C", "2a", 0.5606, 0.2856, 0.1624], ["C", "2a", 0.5834, 0.2097, 0.7278], ["C", "2a", 0.6108, 0.013, 0.93], ["C", "2a", 0.643, 0.3689, 0.0798], ["C", "2a", 0.7772, 0.1596, 0.8052], ["C", "2a", 0.7934, 0.06, 0.9103], ["H", "2a", -0.0106, 0.4859, 0.8258], ["H", "2a", 0.0681, 0.3487, 0.026], ["H", "2a", 0.1068, 0.0956, 0.0367], ["H", "2a", 0.1747, 0.494, 0.7401], ["H", "2a", 0.2044, 0.0492, 0.3903], ["H", "2a", 0.2349, 0.2662, 0.2914], ["H", "2a", 0.2574, 0.195, 0.6985], ["H", "2a", 0.5716, 0.5129, 0.9065], ["H", "2a", 0.5657, 0.2889, 0.6465], ["H", "2a", 0.617, 0.0656, 0.5102], ["H", "2a", 0.6596, 0.2234, 0.2478], ["H", "2a", 0.8085, 0.3724, 0.0997], ["H", "2a", 0.9143, 0.1981, 0.7837], ["H", "2a", 0.9798, 0.052, 0.5879], ["N", "2a", 0.0982, 0.0958, 0.4302], ["N", "2a", 0.1578, 0.3192, 0.3483], ["N", "2a", 0.358, 0.2785, 0.1433], ["N", "2a", 0.423, 0.0586, 0.8548], ["S", "2a", 0.9244, 0.3266, 0.5107]], "relaxed_in": "r²SCAN+rVV10", "starting_structure": "a measured one from the Crystallography Open Database"}, "ground_state": {"method": "r²SCAN+rVV10", "program": "dft", "energy_above_hull_meV_per_atom": 192, "band_gap_eV": 3.21, "magnetic_order": "none"}, "notes_on_the_results": {"notes": ["Spin–orbit coupling doesn't change the gap in r²SCAN on this structure, and so is taken not to change HSE06's."]}, "run_times": {"this_property": ["HSE06 single point with band energies (64 atoms, 12 k-points, bands at 8 k-points): 79 s on 16 vCPUs (Intel Xeon).", "r²SCAN single point, 2 runs (64 atoms): 7 s (20 k-points) and 53 s (60 k-points) on 16 vCPUs.", "r²SCAN single point with band energies, 2 runs (64 atoms, 20 k-points): 43 s (bands at 36 k-points) and 80 s (bands at 69 k-points) on 16 vCPUs (Intel Xeon).", "r²SCAN+SOC single point with band energies (64 atoms, 20 k-points, with a search for the band edges over many further k-points): 3.7 min on 16 vCPUs (Intel Xeon).", "Together these used 2.1 vCPU-hours.", "Of these, the runs added for a study of the band edges with spin–orbit coupling (methods run: r²SCAN, r²SCAN+SOC) used 1.8 vCPU-hours.", "A calculation may also rest on runs that weren't added for it."]}}